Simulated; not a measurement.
{"material": "amorphous Be₀.₉Hf₀.₁O₁.₁ on GaN", "family": "amorphous insulators on GaN and silicon carbide", "design": {"channel": "GaN", "host": "Be", "guest": "Hf", "share": 0.1, "nitrogen": 0}, "what": "one periodic stack of amorphous Be₀.₉Hf₀.₁O₁.₁ and GaN(0001), with two interfaces", "formula": "Be63Ga120Hf7H18N120O86", "method": "Quenched from the melt with the learned potential PET-MAD, and partly relaxed in r²SCAN with the channel's inner planes held. The barriers use this stack's line-up, HSE06 edges for the channel, and dielectric-dependent PBE0 edges for the vibrating glass. The channel is two mirrored halves, whose backs are capped with hydrogen and face each other across a gap.", "check_against_measurements": {"summary": "Barriers for holes were compared with 18 photoemission values from three groups, mostly of simple oxides on GaN. A change of insulator within one group's values was 0.63 eV off, against 1.03 eV for predicting no change, but among the metal oxides alone it was hardly better than predicting no change. Barriers for electrons failed the same check (1.6 eV off, no better than no change), and oxynitrides, the interface's own dipole and the other properties are unchecked.", "properties": {"barrier for holes": {"bar": "missed, with an error in a change of 0.63 eV, where 0.5 was allowed and predicting no change gives 1.03", "least_change_taken_as_resolved": "0.65 eV"}}, "failed": {"barrier for electrons": "an error in a change of 1.63 eV, against a bar of 0.50 and 1.60 for predicting no change"}}, "known_limit": "Against 12 measured cases on GaN and SiC, ten of this method's conduction edges were within about 0.8 eV, as often high as low. MgO's was about 3 eV too low, and that of an oxide of Al and Ti 1.5 eV too high. So a change in the barrier for electrons between insulators was no better than predicting none.", "caveats": ["By our own rule, a cell is partly crystallised if its cations' strongest Bragg peak is over half a perfect crystal's. Glassy ones have 0.15 to 0.4 of it, and some lie between.", "The hybrid's gaps of these glasses can miss those of real films by about 2 eV either way. Silica's is 9.9 eV against a measured 8.9 (Afanas'ev and Stesmans, 2000), and MgO's barriers on GaN are 2.3 eV for holes and 0.1 for electrons, against a measured 1.2 and 2.8 (Supardan and colleagues, 2019)."], "quench_ps": 14.7, "partly_crystallised": false, "strongest_bragg_peak_of_the_cations": 0.144, "barriers_ev": {"electrons": 2.969, "holes": 1.541}, "r2scan_gap_at_one_k_point_ev": 2.172, "largest_force_left_ev_angstrom": 0.075, "structure_from_learned_potential": {"lattice_angstrom": [[9.567, 5.524, 0.0], [-9.567, 5.524, 0.0], [0.0, 0.0, 44.414]], "sites_fractional": [["Ga", 0.9983, 0.5046, 0.6302], ["Ga", 0.1569, 0.8313, 0.6326], ["Ga", 0.0019, 0.004, 0.6335], ["Ga", 0.1665, 0.3322, 0.6321], ["Ga", 0.3277, 0.6636, 0.6336], ["Ga", 0.3329, 0.1732, 0.6312], ["Ga", 0.5036, 0.4996, 0.6302], ["Ga", 0.6685, 0.8351, 0.632], ["Ga", 0.4977, 0.0103, 0.633], ["Ga", 0.6729, 0.3326, 0.6266], ["Ga", 0.8296, 0.6657, 0.628], ["Ga", 0.8355, 0.1705, 0.6315], ["N", 0.1671, 0.6707, 0.6175], ["N", 0.3264, 0.9997, 0.6188], ["N", 0.1659, 0.1677, 0.6165], ["N", 0.3346, 0.5001, 0.6182], ["N", 0.4972, 0.8364, 0.6209], ["N", 0.5027, 0.3328, 0.616], ["N", 0.6642, 0.6693, 0.6156], ["N", 0.8343, 0.0028, 0.6182], ["N", 0.6674, 0.162, 0.6157], ["N", 0.8374, 0.5048, 0.6138], ["N", 0.9954, 0.837, 0.6168], ["N", 0.0031, 0.3387, 0.6174], ["Ga", 0.1669, 0.6675, 0.5735], ["Ga", 0.3322, 0.9998, 0.574], ["Ga", 0.1662, 0.1664, 0.5732], ["Ga", 0.3332, 0.4998, 0.5737], ["Ga", 0.4995, 0.8337, 0.5746], ["Ga", 0.4997, 0.3332, 0.5725], ["Ga", 0.6662, 0.6671, 0.5724], ["Ga", 0.8341, 0.0003, 0.5738], ["Ga", 0.6669, 0.1651, 0.5724], ["Ga", 0.8347, 0.5011, 0.5713], ["Ga", 1.0, 0.8347, 0.5731], ["Ga", 0.0007, 0.334, 0.5733], ["N", 0.0, 0.5, 0.5588], ["N", 0.1667, 0.8333, 0.5588], ["N", 0.0, 0.0, 0.5588], ["N", 0.1667, 0.3333, 0.5588], ["N", 0.3333, 0.6667, 0.5588], ["N", 0.3333, 0.1667, 0.5588], ["N", 0.5, 0.5, 0.5588], ["N", 0.6667, 0.8333, 0.5588], ["N", 0.5, 0.0, 0.5588], ["N", 0.6667, 0.3333, 0.5588], ["N", 0.8333, 0.6667, 0.5588], ["N", 0.8333, 0.1667, 0.5588], ["Ga", 0.0, 0.5, 0.5148], ["Ga", 0.1667, 0.8333, 0.5148], ["Ga", 0.0, 0.0, 0.5148], ["Ga", 0.1667, 0.3333, 0.5148], ["Ga", 0.3333, 0.6667, 0.5148], ["Ga", 0.3333, 0.1667, 0.5148], ["Ga", 0.5, 0.5, 0.5148], ["Ga", 0.6667, 0.8333, 0.5148], ["Ga", 0.5, 0.0, 0.5148], ["Ga", 0.6667, 0.3333, 0.5148], ["Ga", 0.8333, 0.6667, 0.5148], ["Ga", 0.8333, 0.1667, 0.5148], ["N", 0.1667, 0.6667, 0.5004], ["N", 0.3333, 1.0, 0.5004], ["N", 0.1667, 0.1667, 0.5004], ["N", 0.3333, 0.5, 0.5004], ["N", 0.5, 0.8333, 0.5004], ["N", 0.5, 0.3333, 0.5004], ["N", 0.6667, 0.6667, 0.5004], ["N", 0.8333, 1.0, 0.5004], ["N", 0.6667, 0.1667, 0.5004], ["N", 0.8333, 0.5, 0.5004], ["N", 0.0, 0.8333, 0.5004], ["N", 1.0, 0.3333, 0.5004], ["Ga", 0.1667, 0.6667, 0.4563], ["Ga", 0.3333, 1.0, 0.4563], ["Ga", 0.1667, 0.1667, 0.4563], ["Ga", 0.3333, 0.5, 0.4563], ["Ga", 0.5, 0.8333, 0.4563], ["Ga", 0.5, 0.3333, 0.4563], ["Ga", 0.6667, 0.6667, 0.4563], ["Ga", 0.8333, 1.0, 0.4563], ["Ga", 0.6667, 0.1667, 0.4563], ["Ga", 0.8333, 0.5, 0.4563], ["Ga", 0.0, 0.8333, 0.4563], ["Ga", 1.0, 0.3333, 0.4563], ["N", 0.0, 0.5, 0.4419], ["N", 0.1667, 0.8333, 0.4419], ["N", 0.0, 0.0, 0.4419], ["N", 0.1667, 0.3333, 0.4419], ["N", 0.3333, 0.6667, 0.4419], ["N", 0.3333, 0.1667, 0.4419], ["N", 0.5, 0.5, 0.4419], ["N", 0.6667, 0.8333, 0.4419], ["N", 0.5, 0.0, 0.4419], ["N", 0.6667, 0.3333, 0.4419], ["N", 0.8333, 0.6667, 0.4419], ["N", 0.8333, 0.1667, 0.4419], ["Ga", 0.0, 0.5, 0.3978], ["Ga", 0.1667, 0.8333, 0.3978], ["Ga", 0.0, 0.0, 0.3978], ["Ga", 0.1667, 0.3333, 0.3978], ["Ga", 0.3333, 0.6667, 0.3978], ["Ga", 0.3333, 0.1667, 0.3978], ["Ga", 0.5, 0.5, 0.3978], ["Ga", 0.6667, 0.8333, 0.3978], ["Ga", 0.5, 0.0, 0.3978], ["Ga", 0.6667, 0.3333, 0.3978], ["Ga", 0.8333, 0.6667, 0.3978], ["Ga", 0.8333, 0.1667, 0.3978], ["N", 0.1667, 0.6667, 0.3834], ["N", 0.3333, 1.0, 0.3834], ["N", 0.1667, 0.1667, 0.3834], ["N", 0.3333, 0.5, 0.3834], ["N", 0.5, 0.8333, 0.3834], ["N", 0.5, 0.3333, 0.3834], ["N", 0.6667, 0.6667, 0.3834], ["N", 0.8333, 1.0, 0.3834], ["N", 0.6667, 0.1667, 0.3834], ["N", 0.8333, 0.5, 0.3834], ["N", 0.0, 0.8333, 0.3834], ["N", 1.0, 0.3333, 0.3834], ["H", 0.3333, 1.0, 0.3604], ["H", 0.1667, 0.1667, 0.3604], ["H", 0.3333, 0.5, 0.3604], ["H", 0.5, 0.8333, 0.3604], ["H", 0.6667, 0.6667, 0.3604], ["H", 0.6667, 0.1667, 0.3604], ["H", 0.8333, 0.5, 0.3604], ["H", 0.0, 0.8333, 0.3604], ["H", 1.0, 0.3333, 0.3604], ["Ga", 0.0073, 0.5019, 0.0019], ["Ga", 0.1684, 0.8311, 0.0004], ["Ga", 0.0016, 0.9944, 0.0023], ["Ga", 0.1701, 0.3289, 0.0005], ["Ga", 0.3387, 0.6648, 0.001], ["Ga", 0.3367, 0.161, 0.9983], ["Ga", 0.5134, 0.4975, 0.997], ["Ga", 0.6661, 0.8327, 0.0011], ["Ga", 0.4958, 0.9917, 0.9996], ["Ga", 0.6704, 0.3276, 0.0003], ["Ga", 0.838, 0.6634, 0.0006], ["Ga", 0.8363, 0.1666, 0.0008], ["N", 0.173, 0.668, 0.0155], ["N", 0.3337, 0.9968, 0.0152], ["N", 0.1711, 0.1615, 0.0146], ["N", 0.3423, 0.4963, 0.0126], ["N", 0.5012, 0.8305, 0.016], ["N", 0.5027, 0.3286, 0.0135], ["N", 0.6717, 0.6667, 0.0138], ["N", 0.8354, 0.9995, 0.0146], ["N", 0.6652, 0.1589, 0.0141], ["N", 0.836, 0.4964, 0.0146], ["N", 0.0013, 0.8283, 0.0156], ["N", 0.004, 0.3335, 0.0151], ["Ga", 0.168, 0.6677, 0.0589], ["Ga", 0.3335, 0.9999, 0.0583], ["Ga", 0.1681, 0.166, 0.0584], ["Ga", 0.3353, 0.4996, 0.0575], ["Ga", 0.5, 0.8334, 0.0589], ["Ga", 0.4997, 0.3326, 0.0577], ["Ga", 0.6669, 0.6663, 0.058], ["Ga", 0.8333, 1.0, 0.0586], ["Ga", 0.6659, 0.1651, 0.0582], ["Ga", 0.8335, 0.4996, 0.0586], ["Ga", 0.0004, 0.8324, 0.059], ["Ga", 0.0006, 0.3334, 0.0587], ["N", 0.0, 0.5, 0.0729], ["N", 0.1667, 0.8333, 0.0729], ["N", 0.0, 0.0, 0.0729], ["N", 0.1667, 0.3333, 0.0729], ["N", 0.3333, 0.6667, 0.0729], ["N", 0.3333, 0.1667, 0.0729], ["N", 0.5, 0.5, 0.0729], ["N", 0.6667, 0.8333, 0.0729], ["N", 0.5, 0.0, 0.0729], ["N", 0.6667, 0.3333, 0.0729], ["N", 0.8333, 0.6667, 0.0729], ["N", 0.8333, 0.1667, 0.0729], ["Ga", 0.0, 0.5, 0.117], ["Ga", 0.1667, 0.8333, 0.117], ["Ga", 0.0, 0.0, 0.117], ["Ga", 0.1667, 0.3333, 0.117], ["Ga", 0.3333, 0.6667, 0.117], ["Ga", 0.3333, 0.1667, 0.117], ["Ga", 0.5, 0.5, 0.117], ["Ga", 0.6667, 0.8333, 0.117], ["Ga", 0.5, 0.0, 0.117], ["Ga", 0.6667, 0.3333, 0.117], ["Ga", 0.8333, 0.6667, 0.117], ["Ga", 0.8333, 0.1667, 0.117], ["N", 0.1667, 0.6667, 0.1314], ["N", 0.3333, 1.0, 0.1314], ["N", 0.1667, 0.1667, 0.1314], ["N", 0.3333, 0.5, 0.1314], ["N", 0.5, 0.8333, 0.1314], ["N", 0.5, 0.3333, 0.1314], ["N", 0.6667, 0.6667, 0.1314], ["N", 0.8333, 1.0, 0.1314], ["N", 0.6667, 0.1667, 0.1314], ["N", 0.8333, 0.5, 0.1314], ["N", 0.0, 0.8333, 0.1314], ["N", 1.0, 0.3333, 0.1314], ["Ga", 0.1667, 0.6667, 0.1754], ["Ga", 0.3333, 1.0, 0.1754], ["Ga", 0.1667, 0.1667, 0.1754], ["Ga", 0.3333, 0.5, 0.1754], ["Ga", 0.5, 0.8333, 0.1754], ["Ga", 0.5, 0.3333, 0.1754], ["Ga", 0.6667, 0.6667, 0.1754], ["Ga", 0.8333, 1.0, 0.1754], ["Ga", 0.6667, 0.1667, 0.1754], ["Ga", 0.8333, 0.5, 0.1754], ["Ga", 0.0, 0.8333, 0.1754], ["Ga", 1.0, 0.3333, 0.1754], ["N", 0.0, 0.5, 0.1898], ["N", 0.1667, 0.8333, 0.1898], ["N", 0.0, 0.0, 0.1898], ["N", 0.1667, 0.3333, 0.1898], ["N", 0.3333, 0.6667, 0.1898], ["N", 0.3333, 0.1667, 0.1898], ["N", 0.5, 0.5, 0.1898], ["N", 0.6667, 0.8333, 0.1898], ["N", 0.5, 0.0, 0.1898], ["N", 0.6667, 0.3333, 0.1898], ["N", 0.8333, 0.6667, 0.1898], ["N", 0.8333, 0.1667, 0.1898], ["Ga", 0.0, 0.5, 0.2339], ["Ga", 0.1667, 0.8333, 0.2339], ["Ga", 0.0, 0.0, 0.2339], ["Ga", 0.1667, 0.3333, 0.2339], ["Ga", 0.3333, 0.6667, 0.2339], ["Ga", 0.3333, 0.1667, 0.2339], ["Ga", 0.5, 0.5, 0.2339], ["Ga", 0.6667, 0.8333, 0.2339], ["Ga", 0.5, 0.0, 0.2339], ["Ga", 0.6667, 0.3333, 0.2339], ["Ga", 0.8333, 0.6667, 0.2339], ["Ga", 0.8333, 0.1667, 0.2339], ["N", 0.1667, 0.6667, 0.2483], ["N", 0.3333, 1.0, 0.2483], ["N", 0.1667, 0.1667, 0.2483], ["N", 0.3333, 0.5, 0.2483], ["N", 0.5, 0.8333, 0.2483], ["N", 0.5, 0.3333, 0.2483], ["N", 0.6667, 0.6667, 0.2483], ["N", 0.8333, 1.0, 0.2483], ["N", 0.6667, 0.1667, 0.2483], ["N", 0.8333, 0.5, 0.2483], ["N", 0.0, 0.8333, 0.2483], ["N", 1.0, 0.3333, 0.2483], ["H", 0.3333, 1.0, 0.2713], ["H", 0.1667, 0.1667, 0.2713], ["H", 0.3333, 0.5, 0.2713], ["H", 0.5, 0.8333, 0.2713], ["H", 0.6667, 0.6667, 0.2713], ["H", 0.6667, 0.1667, 0.2713], ["H", 0.8333, 0.5, 0.2713], ["H", 0.0, 0.8333, 0.2713], ["H", 1.0, 0.3333, 0.2713], ["Be", 0.9528, 0.0413, 0.7435], ["O", 0.3938, 0.6432, 0.7309], ["O", 0.5529, 0.5071, 0.6704], ["Be", 0.0159, 0.1769, 0.6872], ["O", 0.3605, 0.4472, 0.8204], ["O", 0.4799, 0.1047, 0.7903], ["O", 0.9549, 0.5981, 0.7708], ["Be", 0.9547, 0.656, 0.6838], ["Be", 0.0577, 0.4134, 0.8362], ["Be", 0.8, 0.7228, 0.7323], ["O", 0.1127, 0.0613, 0.7389], ["Be", 0.2647, 0.4802, 0.7324], ["O", 0.4996, 0.7749, 0.85], ["Be", 0.7875, 0.0546, 0.7895], ["O", 0.6857, 0.8084, 0.6728], ["Be", 0.4786, 0.8189, 0.9484], ["O", 0.6556, 0.0847, 0.8881], ["Be", 0.1313, 0.5184, 0.6876], ["Be", 0.1725, 0.8958, 0.8111], ["O", 0.6127, 0.8144, 0.7574], ["Be", 0.1943, 0.599, 0.946], ["Be", 0.1421, 0.6325, 0.8788], ["O", 0.9827, 0.8109, 0.9124], ["Be", 0.1082, 0.3526, 0.7831], ["Be", 0.7439, 0.8996, 0.7021], ["Be", 0.4742, 0.4238, 0.8338], ["O", 0.2152, 0.227, 0.8559], ["Be", 0.7127, 0.6507, 0.8373], ["O", 0.5856, 0.4946, 0.9585], ["O", 0.7042, 0.0936, 0.7683], ["O", 0.9923, 0.5124, 0.6739], ["O", 0.9774, 0.9665, 0.9603], ["O", 0.8758, 0.3612, 0.9157], ["Be", 0.6279, 0.8421, 0.8272], ["O", 0.64, 0.3017, 0.7603], ["Be", 0.8697, 0.4486, 0.8649], ["Be", 0.4079, 0.1221, 0.6888], ["O", 0.3773, 0.6661, 0.7905], ["Be", 0.8932, 0.6707, 0.7923], ["O", 0.0778, 0.3018, 0.8992], ["Hf", 0.2755, 0.6828, 0.8257], ["Be", 0.4239, 0.1373, 0.8213], ["Be", 0.9522, 0.3215, 0.892], ["O", 0.3557, 0.1296, 0.9581], ["O", 0.2524, 0.4111, 0.7653], ["O", 0.3474, 0.2067, 0.6727], ["O", 0.0896, 0.3119, 0.8167], ["Be", 0.8503, 0.3497, 0.6821], ["Be", 0.6606, 0.1992, 0.7805], ["O", 0.9127, 0.3304, 0.8584], ["Be", 0.811, 0.1576, 0.7086], ["Be", 0.1504, 0.2187, 0.8862], ["Be", 0.534, 0.4713, 0.7085], ["O", 0.6799, 0.7505, 0.8114], ["Be", 0.6759, 0.3915, 0.8232], ["O", 0.7271, 0.3549, 0.6655], ["O", 0.5723, 0.5457, 0.8569], ["O", 0.5078, 0.313, 0.8198], ["Be", 0.7287, 0.8512, 0.9347], ["O", 0.2572, 0.0548, 0.8193], ["Hf", 0.0664, 0.9122, 0.7079], ["Be", 0.7138, 0.6078, 0.9394], ["Be", 0.5324, 0.9771, 0.6944], ["O", 0.1204, 0.1006, 0.9086], ["Be", 0.3805, 0.5222, 0.7893], ["Hf", 0.0005, 0.14, 0.9378], ["Be", 0.081, 0.9544, 0.8959], ["O", 0.1789, 0.5201, 0.8605], ["Be", 0.8381, 0.7498, 0.8947], ["Be", 0.2942, 0.3039, 0.6881], ["Be", 0.6744, 0.9837, 0.9069], ["O", 0.6289, 0.8303, 0.9605], ["O", 0.0187, 0.0308, 0.675], ["Hf", 0.7039, 0.1656, 0.8451], ["O", 0.3696, 0.2418, 0.7614], ["O", 0.1555, 0.8512, 0.9586], ["O", 0.6421, 0.6411, 0.7174], ["O", 0.2803, 0.612, 0.6737], ["O", 0.8077, 0.9885, 0.9164], ["O", 0.1449, 0.2906, 0.9608], ["O", 0.3432, 0.0086, 0.9114], ["Be", 0.4034, 0.162, 0.9248], ["O", 0.3677, 0.3974, 0.7166], ["Be", 0.3989, 0.9497, 0.7833], ["O", 0.7963, 0.7168, 0.7678], ["O", 0.5131, 0.5372, 0.7689], ["O", 0.1237, 0.4566, 0.7181], ["O", 0.8064, 0.6277, 0.6696], ["O", 0.259, 0.7803, 0.8654], ["O", 0.6992, 0.3253, 0.9589], ["Be", 0.2214, 0.3255, 0.8305], ["O", 0.3574, 0.5195, 0.8998], ["O", 0.8676, 0.6787, 0.9582], ["O", 0.8725, 0.2063, 0.6726], ["Be", 0.3223, 0.8954, 0.7272], ["O", 0.8742, 0.9967, 0.7756], ["O", 0.392, 0.8504, 0.7003], ["O", 0.8479, 0.1835, 0.9588], ["O", 0.7398, 0.5573, 0.8119], ["O", 0.1632, 0.3027, 0.6736], ["O", 0.2756, 0.8406, 0.803], ["O", 0.4382, 0.8976, 0.7546], ["O", 0.086, 0.9489, 0.8622], ["Be", 0.4966, 0.2468, 0.7758], ["O", 0.5231, 0.2948, 0.9122], ["Be", 0.6124, 0.3821, 0.9407], ["Hf", 0.9497, 0.5726, 0.9243], ["O", 0.324, 0.0469, 0.7175], ["Be", 0.9808, 0.3398, 0.7338], ["Be", 0.4362, 0.7522, 0.7606], ["Be", 0.799, 0.2793, 0.9448], ["Be", 0.0053, 0.8397, 0.9486], ["Be", 0.6615, 0.6101, 0.7874], ["O", 0.4895, 0.0771, 0.8479], ["Hf", 0.4312, 0.9423, 0.8826], ["Be", 0.3636, 0.7029, 0.7014], ["O", 0.8286, 0.7476, 0.8606], ["Be", 0.5481, 0.6593, 0.7423], ["O", 0.522, 0.8419, 0.9101], ["O", 0.1584, 0.5897, 0.9123], ["O", 0.7021, 0.7183, 0.9153], ["Be", 0.2722, 0.1212, 0.7419], ["O", 0.3402, 0.672, 0.9591], ["Be", 0.9725, 0.8254, 0.8444], ["Hf", 0.5248, 0.662, 0.8847], ["O", 0.9254, 0.6966, 0.7181], ["O", 0.8629, 0.8905, 0.7207], ["Be", 0.3179, 0.9674, 0.9487], ["Be", 0.2053, 0.4808, 0.8943], ["O", 0.7437, 0.5137, 0.9147], ["O", 0.0097, 0.7968, 0.813], ["O", 0.0444, 0.539, 0.9611], ["O", 0.9541, 0.17, 0.7218], ["Be", 0.615, 0.9612, 0.7488], ["O", 0.4474, 0.9421, 0.9595], ["O", 0.0775, 0.5397, 0.8142], ["Be", 0.7601, 0.8357, 0.7787], ["O", 0.9793, 0.5877, 0.8784], ["Be", 0.6728, 0.663, 0.6818], ["O", 0.7164, 0.01, 0.8233], ["Be", 0.6856, 0.4588, 0.6789], ["Be", 0.0242, 0.6904, 0.744], ["Be", 0.7025, 0.3457, 0.7301], ["O", 0.0908, 0.8011, 0.6721], ["Be", 0.9951, 0.4956, 0.7838], ["O", 0.1631, 0.8137, 0.7352], ["Be", 0.376, 0.3793, 0.7539], ["O", 0.992, 0.369, 0.7682], ["Be", 0.187, 0.0813, 0.8453], ["O", 0.5095, 0.0763, 0.673], ["O", 0.7099, 0.3792, 0.8613], ["Be", 0.6428, 0.3934, 0.891], ["O", 0.6307, 0.4064, 0.7107], ["O", 0.8241, 0.3116, 0.7172], ["O", 0.6732, 0.9989, 0.7101], ["O", 0.7346, 0.29, 0.8108]]}, "structure_after_r2scan": {"lattice_angstrom": [[9.567, 5.524, 0.0], [-9.567, 5.524, 0.0], [0.0, 0.0, 44.414]], "sites_fractional": [["Ga", 0.9968, 0.5045, 0.6303], ["Ga", 0.1553, 0.8312, 0.633], ["Ga", 0.0006, 0.004, 0.6335], ["Ga", 0.165, 0.332, 0.6325], ["Ga", 0.3257, 0.6632, 0.6338], ["Ga", 0.3316, 0.1732, 0.6313], ["Ga", 0.5021, 0.4997, 0.6301], ["Ga", 0.6668, 0.8353, 0.632], ["Ga", 0.4962, 0.0107, 0.6331], ["Ga", 0.6711, 0.3328, 0.6267], ["Ga", 0.8283, 0.666, 0.6281], ["Ga", 0.8341, 0.1705, 0.6314], ["N", 0.1655, 0.6708, 0.6177], ["N", 0.325, 0.9998, 0.6189], ["N", 0.1647, 0.1679, 0.6166], ["N", 0.3331, 0.5001, 0.6183], ["N", 0.4954, 0.8364, 0.621], ["N", 0.5013, 0.333, 0.6159], ["N", 0.6631, 0.6697, 0.6156], ["N", 0.8331, 0.0028, 0.6182], ["N", 0.6661, 0.1625, 0.6158], ["N", 0.836, 0.505, 0.6139], ["N", 0.9945, 0.8371, 0.6168], ["N", 0.0021, 0.3387, 0.6174], ["Ga", 0.1667, 0.6676, 0.5736], ["Ga", 0.3318, 0.9997, 0.5741], ["Ga", 0.1661, 0.1665, 0.5733], ["Ga", 0.3329, 0.4998, 0.5739], ["Ga", 0.4991, 0.8338, 0.5747], ["Ga", 0.4996, 0.3331, 0.5725], ["Ga", 0.6662, 0.6672, 0.5724], ["Ga", 0.8339, 0.0003, 0.5739], ["Ga", 0.6668, 0.1651, 0.5725], ["Ga", 0.8346, 0.5012, 0.5714], ["Ga", 0.9998, 0.8348, 0.5732], ["Ga", 0.0007, 0.3342, 0.5734], ["N", 0.0, 0.5, 0.5588], ["N", 0.1667, 0.8333, 0.5588], ["N", 0.0, 0.0, 0.5588], ["N", 0.1667, 0.3333, 0.5588], ["N", 0.3333, 0.6667, 0.5588], ["N", 0.3333, 0.1667, 0.5588], ["N", 0.5, 0.5, 0.5588], ["N", 0.6667, 0.8333, 0.5588], ["N", 0.5, 0.0, 0.5588], ["N", 0.6667, 0.3333, 0.5588], ["N", 0.8333, 0.6667, 0.5588], ["N", 0.8333, 0.1667, 0.5588], ["Ga", 0.0, 0.5, 0.5148], ["Ga", 0.1667, 0.8333, 0.5148], ["Ga", 0.0, 0.0, 0.5148], ["Ga", 0.1667, 0.3333, 0.5148], ["Ga", 0.3333, 0.6667, 0.5148], ["Ga", 0.3333, 0.1667, 0.5148], ["Ga", 0.5, 0.5, 0.5148], ["Ga", 0.6667, 0.8333, 0.5148], ["Ga", 0.5, 0.0, 0.5148], ["Ga", 0.6667, 0.3333, 0.5148], ["Ga", 0.8333, 0.6667, 0.5148], ["Ga", 0.8333, 0.1667, 0.5148], ["N", 0.1667, 0.6667, 0.5004], ["N", 0.3333, 1.0, 0.5004], ["N", 0.1667, 0.1667, 0.5004], ["N", 0.3333, 0.5, 0.5004], ["N", 0.5, 0.8333, 0.5004], ["N", 0.5, 0.3333, 0.5004], ["N", 0.6667, 0.6667, 0.5004], ["N", 0.8333, 1.0, 0.5004], ["N", 0.6667, 0.1667, 0.5004], ["N", 0.8333, 0.5, 0.5004], ["N", 0.0, 0.8333, 0.5004], ["N", 1.0, 0.3333, 0.5004], ["Ga", 0.1667, 0.6667, 0.4563], ["Ga", 0.3333, 1.0, 0.4563], ["Ga", 0.1667, 0.1667, 0.4563], ["Ga", 0.3333, 0.5, 0.4563], ["Ga", 0.5, 0.8333, 0.4563], ["Ga", 0.5, 0.3333, 0.4563], ["Ga", 0.6667, 0.6667, 0.4563], ["Ga", 0.8333, 1.0, 0.4563], ["Ga", 0.6667, 0.1667, 0.4563], ["Ga", 0.8333, 0.5, 0.4563], ["Ga", 0.0, 0.8333, 0.4563], ["Ga", 1.0, 0.3333, 0.4563], ["N", 0.0, 0.5, 0.4419], ["N", 0.1667, 0.8333, 0.4419], ["N", 0.0, 0.0, 0.4419], ["N", 0.1667, 0.3333, 0.4419], ["N", 0.3333, 0.6667, 0.4419], ["N", 0.3333, 0.1667, 0.4419], ["N", 0.5, 0.5, 0.4419], ["N", 0.6667, 0.8333, 0.4419], ["N", 0.5, 0.0, 0.4419], ["N", 0.6667, 0.3333, 0.4419], ["N", 0.8333, 0.6667, 0.4419], ["N", 0.8333, 0.1667, 0.4419], ["Ga", 0.0, 0.5, 0.3978], ["Ga", 0.1667, 0.8333, 0.3978], ["Ga", 0.0, 0.0, 0.3978], ["Ga", 0.1667, 0.3333, 0.3978], ["Ga", 0.3333, 0.6667, 0.3978], ["Ga", 0.3333, 0.1667, 0.3978], ["Ga", 0.5, 0.5, 0.3978], ["Ga", 0.6667, 0.8333, 0.3978], ["Ga", 0.5, 0.0, 0.3978], ["Ga", 0.6667, 0.3333, 0.3978], ["Ga", 0.8333, 0.6667, 0.3978], ["Ga", 0.8333, 0.1667, 0.3978], ["N", 0.1667, 0.6667, 0.3834], ["N", 0.3333, 1.0, 0.3834], ["N", 0.1667, 0.1667, 0.3834], ["N", 0.3333, 0.5, 0.3834], ["N", 0.5, 0.8333, 0.3834], ["N", 0.5, 0.3333, 0.3834], ["N", 0.6667, 0.6667, 0.3834], ["N", 0.8333, 1.0, 0.3834], ["N", 0.6667, 0.1667, 0.3834], ["N", 0.8333, 0.5, 0.3834], ["N", 0.0, 0.8333, 0.3834], ["N", 1.0, 0.3333, 0.3834], ["H", 0.3333, 1.0, 0.3604], ["H", 0.1667, 0.1667, 0.3604], ["H", 0.3333, 0.5, 0.3604], ["H", 0.5, 0.8333, 0.3604], ["H", 0.6667, 0.6667, 0.3604], ["H", 0.6667, 0.1667, 0.3604], ["H", 0.8333, 0.5, 0.3604], ["H", 0.0, 0.8333, 0.3604], ["H", 1.0, 0.3333, 0.3604], ["Ga", 0.0054, 0.5026, 0.002], ["Ga", 0.1666, 0.832, 0.0002], ["Ga", 0.0003, 0.9957, 0.0022], ["Ga", 0.1684, 0.3295, 0.0007], ["Ga", 0.3368, 0.6655, 0.001], ["Ga", 0.3356, 0.1618, 0.9985], ["Ga", 0.5117, 0.4984, 0.9972], ["Ga", 0.6644, 0.8337, 0.0012], ["Ga", 0.494, 0.9923, 0.9998], ["Ga", 0.6684, 0.3283, 0.0003], ["Ga", 0.8363, 0.6644, 0.0006], ["Ga", 0.8346, 0.1678, 0.0008], ["N", 0.1714, 0.6688, 0.0155], ["N", 0.3321, 0.9972, 0.0152], ["N", 0.1699, 0.1623, 0.0146], ["N", 0.3408, 0.4971, 0.0126], ["N", 0.4994, 0.8311, 0.0161], ["N", 0.5017, 0.3296, 0.0136], ["N", 0.6705, 0.6678, 0.0138], ["N", 0.8342, 0.0006, 0.0146], ["N", 0.6638, 0.1599, 0.0141], ["N", 0.8344, 0.4973, 0.0145], ["N", 0.0, 0.8295, 0.0156], ["N", 0.0025, 0.3343, 0.0152], ["Ga", 0.1679, 0.6679, 0.0588], ["Ga", 0.3332, 0.9999, 0.0584], ["Ga", 0.168, 0.1661, 0.0583], ["Ga", 0.3351, 0.4997, 0.0575], ["Ga", 0.4996, 0.8335, 0.059], ["Ga", 0.4996, 0.3326, 0.0577], ["Ga", 0.6668, 0.6665, 0.058], ["Ga", 0.8332, 0.0002, 0.0585], ["Ga", 0.6656, 0.1652, 0.0582], ["Ga", 0.8333, 0.4997, 0.0585], ["Ga", 0.0003, 0.8326, 0.0589], ["Ga", 0.0004, 0.3335, 0.0587], ["N", 0.0, 0.5, 0.0729], ["N", 0.1667, 0.8333, 0.0729], ["N", 0.0, 0.0, 0.0729], ["N", 0.1667, 0.3333, 0.0729], ["N", 0.3333, 0.6667, 0.0729], ["N", 0.3333, 0.1667, 0.0729], ["N", 0.5, 0.5, 0.0729], ["N", 0.6667, 0.8333, 0.0729], ["N", 0.5, 0.0, 0.0729], ["N", 0.6667, 0.3333, 0.0729], ["N", 0.8333, 0.6667, 0.0729], ["N", 0.8333, 0.1667, 0.0729], ["Ga", 0.0, 0.5, 0.117], ["Ga", 0.1667, 0.8333, 0.117], ["Ga", 0.0, 0.0, 0.117], ["Ga", 0.1667, 0.3333, 0.117], ["Ga", 0.3333, 0.6667, 0.117], ["Ga", 0.3333, 0.1667, 0.117], ["Ga", 0.5, 0.5, 0.117], ["Ga", 0.6667, 0.8333, 0.117], ["Ga", 0.5, 0.0, 0.117], ["Ga", 0.6667, 0.3333, 0.117], ["Ga", 0.8333, 0.6667, 0.117], ["Ga", 0.8333, 0.1667, 0.117], ["N", 0.1667, 0.6667, 0.1314], ["N", 0.3333, 1.0, 0.1314], ["N", 0.1667, 0.1667, 0.1314], ["N", 0.3333, 0.5, 0.1314], ["N", 0.5, 0.8333, 0.1314], ["N", 0.5, 0.3333, 0.1314], ["N", 0.6667, 0.6667, 0.1314], ["N", 0.8333, 1.0, 0.1314], ["N", 0.6667, 0.1667, 0.1314], ["N", 0.8333, 0.5, 0.1314], ["N", 0.0, 0.8333, 0.1314], ["N", 1.0, 0.3333, 0.1314], ["Ga", 0.1667, 0.6667, 0.1754], ["Ga", 0.3333, 1.0, 0.1754], ["Ga", 0.1667, 0.1667, 0.1754], ["Ga", 0.3333, 0.5, 0.1754], ["Ga", 0.5, 0.8333, 0.1754], ["Ga", 0.5, 0.3333, 0.1754], ["Ga", 0.6667, 0.6667, 0.1754], ["Ga", 0.8333, 1.0, 0.1754], ["Ga", 0.6667, 0.1667, 0.1754], ["Ga", 0.8333, 0.5, 0.1754], ["Ga", 0.0, 0.8333, 0.1754], ["Ga", 1.0, 0.3333, 0.1754], ["N", 0.0, 0.5, 0.1898], ["N", 0.1667, 0.8333, 0.1898], ["N", 0.0, 0.0, 0.1898], ["N", 0.1667, 0.3333, 0.1898], ["N", 0.3333, 0.6667, 0.1898], ["N", 0.3333, 0.1667, 0.1898], ["N", 0.5, 0.5, 0.1898], ["N", 0.6667, 0.8333, 0.1898], ["N", 0.5, 0.0, 0.1898], ["N", 0.6667, 0.3333, 0.1898], ["N", 0.8333, 0.6667, 0.1898], ["N", 0.8333, 0.1667, 0.1898], ["Ga", 0.0, 0.5, 0.2339], ["Ga", 0.1667, 0.8333, 0.2339], ["Ga", 0.0, 0.0, 0.2339], ["Ga", 0.1667, 0.3333, 0.2339], ["Ga", 0.3333, 0.6667, 0.2339], ["Ga", 0.3333, 0.1667, 0.2339], ["Ga", 0.5, 0.5, 0.2339], ["Ga", 0.6667, 0.8333, 0.2339], ["Ga", 0.5, 0.0, 0.2339], ["Ga", 0.6667, 0.3333, 0.2339], ["Ga", 0.8333, 0.6667, 0.2339], ["Ga", 0.8333, 0.1667, 0.2339], ["N", 0.1667, 0.6667, 0.2483], ["N", 0.3333, 1.0, 0.2483], ["N", 0.1667, 0.1667, 0.2483], ["N", 0.3333, 0.5, 0.2483], ["N", 0.5, 0.8333, 0.2483], ["N", 0.5, 0.3333, 0.2483], ["N", 0.6667, 0.6667, 0.2483], ["N", 0.8333, 1.0, 0.2483], ["N", 0.6667, 0.1667, 0.2483], ["N", 0.8333, 0.5, 0.2483], ["N", 0.0, 0.8333, 0.2483], ["N", 1.0, 0.3333, 0.2483], ["H", 0.3333, 1.0, 0.2713], ["H", 0.1667, 0.1667, 0.2713], ["H", 0.3333, 0.5, 0.2713], ["H", 0.5, 0.8333, 0.2713], ["H", 0.6667, 0.6667, 0.2713], ["H", 0.6667, 0.1667, 0.2713], ["H", 0.8333, 0.5, 0.2713], ["H", 0.0, 0.8333, 0.2713], ["H", 1.0, 0.3333, 0.2713], ["Be", 0.946, 0.04, 0.7439], ["O", 0.3853, 0.6421, 0.7312], ["O", 0.5504, 0.507, 0.6703], ["Be", 0.0136, 0.1762, 0.6876], ["O", 0.3545, 0.4502, 0.8207], ["O", 0.4701, 0.1041, 0.7903], ["O", 0.9469, 0.5965, 0.7709], ["Be", 0.9499, 0.6563, 0.6841], ["Be", 0.0506, 0.413, 0.8365], ["Be", 0.7927, 0.7209, 0.7325], ["O", 0.1056, 0.059, 0.7389], ["Be", 0.2538, 0.485, 0.734], ["O", 0.4947, 0.7781, 0.8507], ["Be", 0.7825, 0.0546, 0.7902], ["O", 0.6797, 0.8081, 0.6729], ["Be", 0.4746, 0.8206, 0.9486], ["O", 0.6503, 0.0862, 0.8882], ["Be", 0.1257, 0.5185, 0.6877], ["Be", 0.1643, 0.8954, 0.8118], ["O", 0.6056, 0.8138, 0.7572], ["Be", 0.1898, 0.6006, 0.9461], ["Be", 0.1361, 0.6328, 0.8789], ["O", 0.9771, 0.8151, 0.9122], ["Be", 0.1004, 0.3517, 0.7834], ["Be", 0.7351, 0.8968, 0.7027], ["Be", 0.4631, 0.4219, 0.8357], ["O", 0.2128, 0.2315, 0.8561], ["Be", 0.7029, 0.6509, 0.8375], ["O", 0.5829, 0.4965, 0.9587], ["O", 0.6975, 0.092, 0.769], ["O", 0.9877, 0.5111, 0.6737], ["O", 0.9745, 0.9686, 0.9604], ["O", 0.8707, 0.3616, 0.9158], ["Be", 0.6239, 0.8456, 0.828], ["O", 0.6328, 0.2946, 0.759], ["Be", 0.8647, 0.4508, 0.8646], ["Be", 0.4036, 0.1204, 0.6889], ["O", 0.3709, 0.6666, 0.7906], ["Be", 0.8856, 0.6696, 0.7926], ["O", 0.0718, 0.3027, 0.8993], ["Hf", 0.2682, 0.6815, 0.8259], ["Be", 0.4154, 0.1407, 0.8215], ["Be", 0.9464, 0.3225, 0.8919], ["O", 0.3525, 0.1314, 0.9583], ["O", 0.2447, 0.4109, 0.7654], ["O", 0.3447, 0.2062, 0.6728], ["O", 0.0826, 0.3112, 0.8169], ["Be", 0.8459, 0.3486, 0.6818], ["Be", 0.656, 0.1994, 0.7809], ["O", 0.9068, 0.3318, 0.8585], ["Be", 0.8068, 0.1566, 0.7084], ["Be", 0.1476, 0.2221, 0.8865], ["Be", 0.5312, 0.4715, 0.7087], ["O", 0.6738, 0.7534, 0.8119], ["Be", 0.6635, 0.3901, 0.8242], ["O", 0.7219, 0.3544, 0.6657], ["O", 0.5641, 0.5465, 0.8578], ["O", 0.4967, 0.3112, 0.8235], ["Be", 0.7235, 0.8524, 0.9348], ["O", 0.2482, 0.0542, 0.8196], ["Hf", 0.0577, 0.9098, 0.708], ["Be", 0.7104, 0.6097, 0.9395], ["Be", 0.5272, 0.9761, 0.6947], ["O", 0.1188, 0.1039, 0.9087], ["Be", 0.3748, 0.523, 0.7895], ["Hf", 0.9963, 0.1414, 0.9377], ["Be", 0.0733, 0.9574, 0.8955], ["O", 0.1728, 0.5198, 0.8607], ["Be", 0.832, 0.7517, 0.8948], ["Be", 0.2924, 0.3042, 0.6883], ["Be", 0.6687, 0.985, 0.9069], ["O", 0.6249, 0.8313, 0.9608], ["O", 0.0149, 0.03, 0.675], ["Hf", 0.6959, 0.1676, 0.8455], ["O", 0.361, 0.2401, 0.7612], ["O", 0.1527, 0.8535, 0.9585], ["O", 0.6355, 0.642, 0.7173], ["O", 0.2754, 0.6113, 0.6739], ["O", 0.8019, 0.9893, 0.9164], ["O", 0.1383, 0.2902, 0.9612], ["O", 0.3403, 0.0103, 0.9116], ["Be", 0.3966, 0.1643, 0.9248], ["O", 0.3669, 0.396, 0.7165], ["Be", 0.3907, 0.9484, 0.7839], ["O", 0.7881, 0.7149, 0.7679], ["O", 0.506, 0.5363, 0.7688], ["O", 0.1162, 0.4586, 0.7185], ["O", 0.8035, 0.6292, 0.6695], ["O", 0.2527, 0.7798, 0.8657], ["O", 0.6944, 0.3257, 0.9588], ["Be", 0.2154, 0.3276, 0.8307], ["O", 0.3513, 0.52, 0.9005], ["O", 0.8647, 0.6807, 0.9582], ["O", 0.8678, 0.2062, 0.6724], ["Be", 0.316, 0.8947, 0.7276], ["O", 0.8675, 0.9952, 0.7759], ["O", 0.3867, 0.8495, 0.7007], ["O", 0.8432, 0.1843, 0.9589], ["O", 0.7288, 0.5555, 0.8121], ["O", 0.1603, 0.3022, 0.674], ["O", 0.268, 0.8405, 0.8038], ["O", 0.4315, 0.8977, 0.7551], ["O", 0.0723, 0.9533, 0.8617], ["Be", 0.4863, 0.2328, 0.7716], ["O", 0.5161, 0.2981, 0.9122], ["Be", 0.6079, 0.3837, 0.9405], ["Hf", 0.9445, 0.5726, 0.9245], ["O", 0.3222, 0.048, 0.718], ["Be", 0.9738, 0.3411, 0.7341], ["Be", 0.4298, 0.7529, 0.761], ["Be", 0.7927, 0.2783, 0.9446], ["Be", 0.0025, 0.8423, 0.9484], ["Be", 0.6533, 0.6055, 0.7872], ["O", 0.482, 0.0754, 0.8478], ["Hf", 0.4255, 0.9427, 0.8824], ["Be", 0.3579, 0.7021, 0.7017], ["O", 0.8196, 0.7464, 0.8608], ["Be", 0.5408, 0.6585, 0.7425], ["O", 0.5166, 0.8435, 0.9105], ["O", 0.153, 0.5899, 0.9125], ["O", 0.6969, 0.7192, 0.9157], ["Be", 0.2643, 0.1188, 0.7417], ["O", 0.3359, 0.6734, 0.9593], ["Be", 0.9618, 0.8265, 0.8443], ["Hf", 0.5179, 0.6631, 0.8855], ["O", 0.9186, 0.6947, 0.7183], ["O", 0.8556, 0.8887, 0.7207], ["Be", 0.3154, 0.9696, 0.9488], ["Be", 0.1994, 0.4814, 0.8945], ["O", 0.7389, 0.5148, 0.9149], ["O", 0.0009, 0.7959, 0.8132], ["O", 0.0401, 0.5406, 0.9613], ["O", 0.9487, 0.1684, 0.7217], ["Be", 0.6088, 0.9609, 0.7494], ["O", 0.4441, 0.9435, 0.9598], ["O", 0.0698, 0.5382, 0.8143], ["Be", 0.7529, 0.8341, 0.7793], ["O", 0.9744, 0.5887, 0.8785], ["Be", 0.6674, 0.6632, 0.6818], ["O", 0.7123, 0.0129, 0.8238], ["Be", 0.683, 0.4602, 0.6789], ["Be", 0.0175, 0.6898, 0.7443], ["Be", 0.701, 0.3463, 0.7296], ["O", 0.0871, 0.8004, 0.6725], ["Be", 0.9858, 0.4932, 0.7842], ["O", 0.1568, 0.8137, 0.7358], ["Be", 0.3691, 0.3786, 0.7536], ["O", 0.9838, 0.367, 0.7684], ["Be", 0.1782, 0.0844, 0.845], ["O", 0.5053, 0.0748, 0.6731], ["O", 0.7053, 0.3811, 0.8617], ["Be", 0.6361, 0.3967, 0.8909], ["O", 0.633, 0.4125, 0.7111], ["O", 0.8201, 0.311, 0.717], ["O", 0.668, 0.9991, 0.7104], ["O", 0.7244, 0.2907, 0.8109]]}, "definitions": "The barrier for holes is the channel's valence edge less the insulator's, and that for electrons is the insulator's conduction edge less the channel's. By our own rule, the glass's valence edge passes over one filled level for every 20 anions, which in oxides usually puts it 0.2 to 0.7 eV under the highest, and with nitrogen can put it further. Its conduction edge passes over up to as many empty levels that are spread over fewer than ten atoms.", "run_times": ["r²SCAN and HSE06 on the channel's crystal (4 atoms): 11 s on 16 vCPUs (Intel Xeon).", "melt, quench and vibrations of the glass with PET-MAD, 6 runs (141 atoms): 4,063 to 6,472 s each on 4 vCPUs (AMD EPYC).", "r²SCAN relaxation of the glass in the DFT code, 6 runs (141 atoms): 141 to 442 s each on 16 vCPUs (AMD EPYC, Intel Xeon).", "levels of the glass in the DFT code, once with HSE06 and twice with dielectric-dependent PBE0, 6 runs (141 atoms): 190 to 374 s each on 16 vCPUs (AMD EPYC).", "melt and quench of the insulator on the channel with PET-MAD, 10 runs (324 atoms): 1,219 to 5,759 s each on 16 vCPUs (AMD EPYC, Intel Xeon).", "r²SCAN relaxation of the stack in the DFT code, 10 runs (414 atoms): 370 to 693 s each on 16 vCPUs (AMD EPYC, Intel Xeon)."]}